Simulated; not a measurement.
{"material": "amorphous Sc₀.₈Si₀.₂O₁.₆ on Si", "family": "amorphous insulators on silicon, germanium and other cubic channels", "design": {"channel": "Si", "host": "Sc", "guest": "Si", "share": 0.2, "nitrogen": 0}, "what": "one periodic stack of amorphous Sc₀.₈Si₀.₂O₁.₆ and Si(001), with two interfaces", "formula": "Sc36O88Si97", "method": "A stack is periodic, with two abrupt interfaces on Si(001), and has no native oxide, interlayer, hydrogen or fixed charge. The insulator has just enough extra anions to take the electrons of the faces' cut bonds. The insulator was melted and quenched between the faces by the learned potential PET-MAD, with every mass set to 25 u, under restraints that keep the channel whole, its back bonds free of anions, the anions apart and the film unpolarised. Then r²SCAN relaxed it for up to about eight steps at one k-point, with the channel's inner planes held, and lined up the two sides by the potentials at their atoms. The insulator's edges are medians over 6 cells of the glass alone, which PET-MAD quenched and r²SCAN relaxed. They are from PBE0 with 1/ε∞ of exact exchange, in one snapshot of PET-MAD's zero-point and 300 K vibrations. The channel's edges are HSE06's at r²SCAN's lattice, with the valence edge raised as spin–orbit coupling raises r²SCAN's. The code is our DFT code, but for the channel's lattice and spin–orbit shift and the glass's ε∞, which are VASP's.", "check_against_measurements": {"summary": "This method failed its check, against internal photoemission from one group on 12 channels and photoemission from seven groups on silicon. Between channels, a change in the insulator's conduction edge over the channel's valence edge was 0.68 eV off (root mean square), where 0.5 was allowed and predicting no change gives 0.70. A change of insulator was 0.69 eV off for electrons, against 0.64, and 0.87 for holes, against 0.92. Without silica, both were about twice as far off as predicting no change. Against internal photoemission, the conduction edges of insulators other than silica lay 0.5 eV too low on silicon, on average, and 0.5 eV too high on germanium. Barriers for holes were 0.7 eV too high on average, and Al₂O₃'s and HfO₂'s on silicon 0.9 to 2.3 eV too high. Nine of the alloy channels weren't compared, SiGe among them. The channel's gap, which the barrier for electrons subtracts, is unchecked, as are the density, the permittivity and the bonds.", "properties": {}}, "caveats": ["The potential feels no long-range field, and it sets where the ions near the interface end up, and so the interface's dipole. Melting eight pairs again in r²SCAN moved their mean barriers by up to 0.7 eV, and the standard errors leave that out.", "A stack has a gap if r²SCAN gives it over 0.3 eV at its one k-point. The others are averaged in, and the mean is unsound if they are the majority.", "By our own rule, a cell is partly crystallised if its cations' strongest Bragg peak is over half a perfect crystal's. Glassy ones have 0.15 to 0.4 of it, and some lie between.", "The hybrid's gaps of these glasses can miss those of real films by about 2 eV either way. Silica's is 9.9 eV against a measured 8.9 (Afanas'ev and Stesmans, 2000)."], "against_photoemission": "This very pair wasn't compared. In the check's Sc₂O₃ on Si, the insulator's conduction edge over the channel's valence edge is 0.33 eV below one group's measured value, and the barrier for holes is 0.51 eV above what follows from that group's gap of the insulator. This design may miss by another amount.", "this_stack": {"electron_barrier_ev": 2.015, "hole_barrier_ev": 3.355, "r2scan_gap_at_one_k_point_ev": 0.687}, "mean_of_all_stacks": {"electron_barrier_ev": 2.011, "hole_barrier_ev": 3.358, "percent_with_a_gap": 100.0}, "partly_crystallised": false, "strongest_bragg_peak_of_the_cations": 0.317, "mean_atom_of_the_channel_faces": {"bonds_to_insulator_anions": 1.938, "bonds_to_insulator_cations": 0.0, "bonds_along_the_face": 0.0, "share_with_under_four_bonds": 0.062}, "largest_force_left_ev_angstrom": 0.105, "quench_ps": 13.8, "structure_from_learned_potential": {"lattice_angstrom": [[10.88, 0.0, 0.0], [0.0, 10.88, 0.0], [0.0, 0.0, 30.967]], "sites_fractional": [["Si", 0.0136, 0.0197, 0.4408], ["Si", 0.2311, 0.2196, 0.4438], ["Si", 0.0176, 0.5216, 0.4361], ["Si", 0.2194, 0.7309, 0.4326], ["Si", 0.5295, 0.0073, 0.4388], ["Si", 0.7206, 0.2281, 0.4425], ["Si", 0.5148, 0.5188, 0.4454], ["Si", 0.7238, 0.7294, 0.4468], ["Si", 0.1274, 0.3682, 0.3979], ["Si", 0.3758, 0.1169, 0.3988], ["Si", 0.1162, 0.8806, 0.3928], ["Si", 0.3777, 0.6235, 0.397], ["Si", 0.6201, 0.3769, 0.399], ["Si", 0.8717, 0.1299, 0.3984], ["Si", 0.6333, 0.8692, 0.3951], ["Si", 0.8669, 0.6273, 0.3975], ["Si", 0.9991, 0.25, 0.3527], ["Si", 0.2512, 0.0003, 0.3515], ["Si", 0.992, 0.7495, 0.3514], ["Si", 0.2517, 0.4964, 0.3529], ["Si", 0.4962, 0.25, 0.3538], ["Si", 0.7544, 0.9996, 0.3522], ["Si", 0.5001, 0.7501, 0.352], ["Si", 0.7475, 0.4977, 0.353], ["Si", 0.125, 0.125, 0.3074], ["Si", 0.375, 0.375, 0.3074], ["Si", 0.125, 0.625, 0.3074], ["Si", 0.375, 0.875, 0.3074], ["Si", 0.625, 0.125, 0.3074], ["Si", 0.875, 0.375, 0.3074], ["Si", 0.625, 0.625, 0.3074], ["Si", 0.875, 0.875, 0.3074], ["Si", 0.0, 0.0, 0.2635], ["Si", 0.25, 0.25, 0.2635], ["Si", 0.0, 0.5, 0.2635], ["Si", 0.25, 0.75, 0.2635], ["Si", 0.5, 0.0, 0.2635], ["Si", 0.75, 0.25, 0.2635], ["Si", 0.5, 0.5, 0.2635], ["Si", 0.75, 0.75, 0.2635], ["Si", 0.125, 0.375, 0.2196], ["Si", 0.375, 0.125, 0.2196], ["Si", 0.125, 0.875, 0.2196], ["Si", 0.375, 0.625, 0.2196], ["Si", 0.625, 0.375, 0.2196], ["Si", 0.875, 0.125, 0.2196], ["Si", 0.625, 0.875, 0.2196], ["Si", 0.875, 0.625, 0.2196], ["Si", 0.0, 0.25, 0.1757], ["Si", 0.25, 0.0, 0.1757], ["Si", 0.0, 0.75, 0.1757], ["Si", 0.25, 0.5, 0.1757], ["Si", 0.5, 0.25, 0.1757], ["Si", 0.75, 0.0, 0.1757], ["Si", 0.5, 0.75, 0.1757], ["Si", 0.75, 0.5, 0.1757], ["Si", 0.125, 0.125, 0.1317], ["Si", 0.375, 0.375, 0.1317], ["Si", 0.125, 0.625, 0.1317], ["Si", 0.375, 0.875, 0.1317], ["Si", 0.625, 0.125, 0.1317], ["Si", 0.875, 0.375, 0.1317], ["Si", 0.625, 0.625, 0.1317], ["Si", 0.875, 0.875, 0.1317], ["Si", 0.0037, 0.9993, 0.0857], ["Si", 0.2523, 0.2466, 0.0862], ["Si", 0.9993, 0.4999, 0.0886], ["Si", 0.25, 0.7534, 0.0855], ["Si", 0.5005, 0.998, 0.0877], ["Si", 0.7501, 0.2523, 0.0899], ["Si", 0.4947, 0.5048, 0.0867], ["Si", 0.7451, 0.7561, 0.0881], ["Si", 0.1217, 0.3723, 0.0443], ["Si", 0.3776, 0.1173, 0.0418], ["Si", 0.1275, 0.8775, 0.0381], ["Si", 0.3812, 0.6344, 0.0396], ["Si", 0.6145, 0.368, 0.0461], ["Si", 0.8772, 0.1337, 0.0462], ["Si", 0.6281, 0.8801, 0.0418], ["Si", 0.8797, 0.6411, 0.0466], ["Si", 0.9698, 0.2772, 0.9988], ["Si", 0.2754, 0.9802, 0.9921], ["Si", 0.0142, 0.7342, 0.995], ["Si", 0.225, 0.522, 0.0052], ["Si", 0.5287, 0.2156, 0.9993], ["Si", 0.7477, 0.023, 0.0022], ["Si", 0.4938, 0.7787, 0.9927], ["Si", 0.7719, 0.4812, 0.0185], ["O", 0.4873, 0.5691, 0.8152], ["Si", 0.1216, 0.4051, 0.6096], ["O", 0.0865, 0.0409, 0.5672], ["O", 0.8477, 0.9717, 0.9697], ["O", 0.6221, 0.1188, 0.4529], ["O", 0.2379, 0.6689, 0.8912], ["O", 0.2869, 0.1961, 0.8786], ["O", 0.6222, 0.7247, 0.7678], ["Si", 0.6081, 0.7959, 0.8996], ["O", 0.0282, 0.783, 0.5502], ["O", 0.2209, 0.6107, 0.8102], ["O", 0.9622, 0.4811, 0.4815], ["Sc", 0.9385, 0.9965, 0.793], ["O", 0.1769, 0.3781, 0.5618], ["Si", 0.2938, 0.2139, 0.6355], ["O", 0.7587, 0.4063, 0.816], ["O", 0.5877, 0.9531, 0.8095], ["Sc", 0.095, 0.9703, 0.6817], ["O", 0.1709, 0.8445, 0.6334], ["Si", 0.4352, 0.6187, 0.6008], ["Sc", 0.4064, 0.4415, 0.6673], ["O", 0.5008, 0.9293, 0.4814], ["O", 0.8651, 0.1097, 0.8917], ["Sc", 0.0421, 0.7244, 0.6121], ["O", 0.1122, 0.0968, 0.8239], ["Si", 0.4841, 0.6687, 0.7771], ["O", 0.276, 0.263, 0.4918], ["Sc", 0.6521, 0.3876, 0.8684], ["Sc", 0.3326, 0.3298, 0.92], ["Sc", 0.6498, 0.9035, 0.7378], ["O", 0.7545, 0.2245, 0.6265], ["Sc", 0.6868, 0.2174, 0.5546], ["Sc", 0.1267, 0.8997, 0.5191], ["O", 0.4882, 0.8395, 0.7015], ["O", 0.512, 0.266, 0.7712], ["Sc", 0.9279, 0.1254, 0.5931], ["O", 0.9711, 0.9504, 0.4853], ["O", 0.4066, 0.7934, 0.794], ["O", 0.4779, 0.8351, 0.8751], ["O", 0.2917, 0.1773, 0.5852], ["O", 0.6882, 0.9207, 0.9044], ["Sc", 0.1473, 0.2044, 0.5377], ["O", 0.1236, 0.1154, 0.4619], ["O", 0.9279, 0.0142, 0.6485], ["O", 0.4556, 0.4633, 0.4887], ["O", 0.0023, 0.5974, 0.8694], ["O", 0.3823, 0.8756, 0.9831], ["Sc", 0.3392, 0.5502, 0.8535], ["O", 0.4248, 0.2175, 0.6606], ["O", 0.1453, 0.6479, 0.722], ["Sc", 0.623, 0.2201, 0.6752], ["O", 0.0804, 0.8932, 0.8834], ["O", 0.3239, 0.1332, 0.7445], ["Sc", 0.4038, 0.0225, 0.6937], ["Sc", 0.8655, 0.3393, 0.6648], ["O", 0.1234, 0.6235, 0.446], ["O", 0.399, 0.6175, 0.7371], ["Si", 0.8966, 0.2521, 0.9035], ["O", 0.1144, 0.6175, 0.9861], ["O", 0.9057, 0.6413, 0.7898], ["O", 0.7952, 0.0426, 0.5594], ["Sc", 0.9909, 0.7452, 0.7455], ["O", 0.7362, 0.4039, 0.5635], ["Sc", 0.3025, 0.7355, 0.6992], ["O", 0.7579, 0.2781, 0.7157], ["Sc", 0.6715, 0.4906, 0.616], ["O", 0.3041, 0.3146, 0.8009], ["O", 0.5797, 0.0655, 0.7108], ["O", 0.3267, 0.3816, 0.7233], ["O", 0.9783, 0.3198, 0.8661], ["O", 0.9645, 0.8044, 0.6805], ["O", 0.9882, 0.2481, 0.9475], ["Sc", 0.267, 0.9793, 0.6008], ["O", 0.8582, 0.8093, 0.6056], ["O", 0.7593, 0.2716, 0.4909], ["O", 0.4437, 0.4712, 0.5925], ["Sc", 0.4367, 0.2234, 0.8385], ["Si", 0.8599, 0.8795, 0.6521], ["Sc", 0.935, 0.4783, 0.8236], ["Sc", 0.1416, 0.2843, 0.8354], ["O", 0.2543, 0.9097, 0.7165], ["O", 0.8186, 0.499, 0.6494], ["O", 0.9682, 0.2439, 0.5433], ["O", 0.6821, 0.6974, 0.8702], ["O", 0.6146, 0.6281, 0.4585], ["O", 0.2103, 0.4255, 0.8785], ["Si", 0.4583, 0.8958, 0.8274], ["Sc", 0.7051, 0.2614, 0.7781], ["O", 0.0874, 0.5468, 0.6167], ["O", 0.2484, 0.7955, 0.4791], ["O", 0.8503, 0.8985, 0.8433], ["O", 0.3871, 0.7041, 0.5634], ["O", 0.3474, 0.9976, 0.8311], ["Si", 0.369, 0.2724, 0.7553], ["Sc", 0.9014, 0.9105, 0.9111], ["O", 0.0168, 0.3054, 0.6266], ["O", 0.4331, 0.9559, 0.6299], ["O", 0.4665, 0.2748, 0.9582], ["O", 0.7992, 0.1152, 0.7968], ["Sc", 0.7194, 0.0463, 0.8528], ["O", 0.6401, 0.1214, 0.986], ["Sc", 0.3949, 0.3584, 0.5368], ["O", 0.0488, 0.033, 0.739], ["Sc", 0.5617, 0.8334, 0.6441], ["O", 0.3623, 0.6254, 0.6478], ["O", 0.5619, 0.7407, 0.9474], ["O", 0.618, 0.2107, 0.8488], ["Sc", 0.2035, 0.0001, 0.774], ["O", 0.8723, 0.3942, 0.996], ["O", 0.9595, 0.7604, 0.9485], ["Sc", 0.1235, 0.5536, 0.9153], ["Sc", 0.875, 0.3846, 0.5223], ["O", 0.2961, 0.943, 0.5405], ["O", 0.2407, 0.3559, 0.6417], ["O", 0.8285, 0.8659, 0.759], ["Sc", 0.1096, 0.7359, 0.8457], ["O", 0.2214, 0.0972, 0.6573], ["O", 0.2289, 0.0348, 0.9472], ["O", 0.4588, 0.3855, 0.8753], ["O", 0.0711, 0.4061, 0.7885], ["Sc", 0.3987, 0.8201, 0.5145], ["Sc", 0.7679, 0.7491, 0.8126], ["Sc", 0.857, 0.8754, 0.5376], ["O", 0.5771, 0.6634, 0.6141], ["O", 0.7232, 0.8803, 0.6727], ["Sc", 0.2075, 0.0217, 0.8811], ["O", 0.579, 0.4053, 0.6652], ["O", 0.2587, 0.4589, 0.9596], ["Sc", 0.2079, 0.5102, 0.7594], ["O", 0.0846, 0.8449, 0.7905], ["O", 0.519, 0.2395, 0.5495], ["O", 0.7756, 0.3374, 0.9105], ["O", 0.7671, 0.7849, 0.4927]]}, "structure_after_r2scan": {"lattice_angstrom": [[10.88, 0.0, 0.0], [0.0, 10.88, 0.0], [0.0, 0.0, 30.967]], "sites_fractional": [["Si", 0.0156, 0.0203, 0.4397], ["Si", 0.2307, 0.2225, 0.4429], ["Si", 0.018, 0.5232, 0.435], ["Si", 0.2199, 0.732, 0.4322], ["Si", 0.5296, 0.0119, 0.4369], ["Si", 0.7235, 0.2302, 0.4412], ["Si", 0.5156, 0.5229, 0.443], ["Si", 0.7247, 0.7324, 0.4448], ["Si", 0.1275, 0.37, 0.3976], ["Si", 0.3754, 0.1204, 0.3985], ["Si", 0.1173, 0.8808, 0.3923], ["Si", 0.3772, 0.6264, 0.3961], ["Si", 0.6219, 0.3791, 0.3985], ["Si", 0.873, 0.1301, 0.3979], ["Si", 0.6331, 0.8717, 0.3944], ["Si", 0.8676, 0.6289, 0.397], ["Si", 0.0003, 0.2506, 0.3522], ["Si", 0.2518, 0.0014, 0.3512], ["Si", 0.9929, 0.7498, 0.3509], ["Si", 0.2518, 0.4974, 0.3524], ["Si", 0.4978, 0.2511, 0.3533], ["Si", 0.7549, 0.0004, 0.3515], ["Si", 0.5009, 0.7512, 0.3513], ["Si", 0.7487, 0.4991, 0.3524], ["Si", 0.125, 0.125, 0.3074], ["Si", 0.375, 0.375, 0.3074], ["Si", 0.125, 0.625, 0.3074], ["Si", 0.375, 0.875, 0.3074], ["Si", 0.625, 0.125, 0.3074], ["Si", 0.875, 0.375, 0.3074], ["Si", 0.625, 0.625, 0.3074], ["Si", 0.875, 0.875, 0.3074], ["Si", 0.0, 0.0, 0.2635], ["Si", 0.25, 0.25, 0.2635], ["Si", 0.0, 0.5, 0.2635], ["Si", 0.25, 0.75, 0.2635], ["Si", 0.5, 0.0, 0.2635], ["Si", 0.75, 0.25, 0.2635], ["Si", 0.5, 0.5, 0.2635], ["Si", 0.75, 0.75, 0.2635], ["Si", 0.125, 0.375, 0.2196], ["Si", 0.375, 0.125, 0.2196], ["Si", 0.125, 0.875, 0.2196], ["Si", 0.375, 0.625, 0.2196], ["Si", 0.625, 0.375, 0.2196], ["Si", 0.875, 0.125, 0.2196], ["Si", 0.625, 0.875, 0.2196], ["Si", 0.875, 0.625, 0.2196], ["Si", 0.0, 0.25, 0.1757], ["Si", 0.25, 0.0, 0.1757], ["Si", 0.0, 0.75, 0.1757], ["Si", 0.25, 0.5, 0.1757], ["Si", 0.5, 0.25, 0.1757], ["Si", 0.75, 0.0, 0.1757], ["Si", 0.5, 0.75, 0.1757], ["Si", 0.75, 0.5, 0.1757], ["Si", 0.125, 0.125, 0.1317], ["Si", 0.375, 0.375, 0.1317], ["Si", 0.125, 0.625, 0.1317], ["Si", 0.375, 0.875, 0.1317], ["Si", 0.625, 0.125, 0.1317], ["Si", 0.875, 0.375, 0.1317], ["Si", 0.625, 0.625, 0.1317], ["Si", 0.875, 0.875, 0.1317], ["Si", 0.0043, 0.9981, 0.0857], ["Si", 0.254, 0.2447, 0.0861], ["Si", 0.0006, 0.4968, 0.0885], ["Si", 0.2511, 0.7514, 0.0854], ["Si", 0.5012, 0.9963, 0.0871], ["Si", 0.7514, 0.2511, 0.0896], ["Si", 0.4968, 0.5021, 0.0865], ["Si", 0.7463, 0.7542, 0.0881], ["Si", 0.1225, 0.3682, 0.0438], ["Si", 0.3776, 0.1159, 0.0407], ["Si", 0.1271, 0.8742, 0.0379], ["Si", 0.3814, 0.6304, 0.0393], ["Si", 0.6138, 0.3642, 0.0446], ["Si", 0.8761, 0.13, 0.0458], ["Si", 0.6281, 0.8759, 0.0412], ["Si", 0.8803, 0.6381, 0.0463], ["Si", 0.9693, 0.2728, 0.9989], ["Si", 0.2755, 0.9751, 0.9925], ["Si", 0.0162, 0.7278, 0.9952], ["Si", 0.2268, 0.5173, 0.0049], ["Si", 0.5299, 0.2108, 0.9976], ["Si", 0.7464, 0.0187, 0.0018], ["Si", 0.4914, 0.7746, 0.993], ["Si", 0.7785, 0.4724, 0.0203], ["O", 0.4719, 0.5605, 0.8091], ["Si", 0.1272, 0.4082, 0.6115], ["O", 0.0904, 0.0424, 0.5671], ["O", 0.8434, 0.9659, 0.9682], ["O", 0.6233, 0.1225, 0.451], ["O", 0.234, 0.6586, 0.888], ["O", 0.2787, 0.1862, 0.8793], ["O", 0.6166, 0.7161, 0.7651], ["Si", 0.6012, 0.7846, 0.8991], ["O", 0.031, 0.7859, 0.5503], ["O", 0.2116, 0.5994, 0.8075], ["O", 0.96, 0.4834, 0.4803], ["Sc", 0.9394, 0.9894, 0.7956], ["O", 0.1817, 0.3822, 0.5634], ["Si", 0.2964, 0.2169, 0.6377], ["O", 0.7494, 0.39, 0.8191], ["O", 0.5895, 0.9355, 0.8092], ["Sc", 0.0925, 0.9744, 0.6823], ["O", 0.1736, 0.8418, 0.6353], ["Si", 0.4433, 0.6188, 0.5996], ["Sc", 0.4038, 0.4671, 0.6777], ["O", 0.5012, 0.9353, 0.48], ["O", 0.8683, 0.0942, 0.8904], ["Sc", 0.0411, 0.7269, 0.6121], ["O", 0.1089, 0.0848, 0.8244], ["Si", 0.4764, 0.6637, 0.7724], ["O", 0.2747, 0.2663, 0.4911], ["Sc", 0.6445, 0.361, 0.8716], ["Sc", 0.3292, 0.3215, 0.9201], ["Sc", 0.6486, 0.9013, 0.7375], ["O", 0.7444, 0.2327, 0.6278], ["Sc", 0.6877, 0.2179, 0.5535], ["Sc", 0.1302, 0.901, 0.5186], ["O", 0.4899, 0.8424, 0.7019], ["O", 0.5048, 0.2608, 0.7721], ["Sc", 0.9348, 0.1258, 0.5916], ["O", 0.9747, 0.9518, 0.4848], ["O", 0.4005, 0.7888, 0.7907], ["O", 0.4716, 0.821, 0.8735], ["O", 0.2952, 0.1796, 0.5871], ["O", 0.6813, 0.9096, 0.9036], ["Sc", 0.1544, 0.2103, 0.5394], ["O", 0.1249, 0.1168, 0.4596], ["O", 0.9267, 0.0183, 0.6482], ["O", 0.4555, 0.4676, 0.4861], ["O", 0.998, 0.5853, 0.87], ["O", 0.3832, 0.873, 0.981], ["Sc", 0.3322, 0.537, 0.8505], ["O", 0.425, 0.2036, 0.6634], ["O", 0.1365, 0.642, 0.7199], ["Sc", 0.6171, 0.2226, 0.6771], ["O", 0.078, 0.8822, 0.8817], ["O", 0.3189, 0.1264, 0.7454], ["Sc", 0.4058, 0.0207, 0.6947], ["Sc", 0.865, 0.3336, 0.6658], ["O", 0.1238, 0.6249, 0.4458], ["O", 0.3991, 0.6149, 0.7293], ["Si", 0.8946, 0.2358, 0.9048], ["O", 0.1171, 0.6129, 0.9852], ["O", 0.9013, 0.6325, 0.7903], ["O", 0.8006, 0.0469, 0.5582], ["Sc", 0.9809, 0.741, 0.7451], ["O", 0.7383, 0.401, 0.5628], ["Sc", 0.283, 0.7365, 0.6943], ["O", 0.7539, 0.278, 0.7172], ["Sc", 0.667, 0.4788, 0.6166], ["O", 0.295, 0.302, 0.8026], ["O", 0.581, 0.0659, 0.7139], ["O", 0.3155, 0.3767, 0.7262], ["O", 0.9713, 0.309, 0.8674], ["O", 0.9623, 0.8068, 0.6795], ["O", 0.9875, 0.2344, 0.9481], ["Sc", 0.2682, 0.9815, 0.6012], ["O", 0.8587, 0.8152, 0.6045], ["O", 0.7649, 0.271, 0.4898], ["O", 0.4544, 0.4754, 0.5874], ["Sc", 0.4263, 0.2057, 0.8387], ["Si", 0.8583, 0.8834, 0.6512], ["Sc", 0.9241, 0.4679, 0.8254], ["Sc", 0.1338, 0.2738, 0.837], ["O", 0.2504, 0.907, 0.7158], ["O", 0.814, 0.4908, 0.6504], ["O", 0.974, 0.247, 0.5435], ["O", 0.6754, 0.6878, 0.8691], ["O", 0.6148, 0.6321, 0.4565], ["O", 0.2046, 0.4158, 0.8783], ["Si", 0.4564, 0.8845, 0.8262], ["Sc", 0.6984, 0.2495, 0.7786], ["O", 0.0901, 0.5496, 0.6182], ["O", 0.251, 0.7967, 0.4787], ["O", 0.8475, 0.8851, 0.8431], ["O", 0.4078, 0.7146, 0.5635], ["O", 0.3516, 0.9931, 0.8311], ["Si", 0.3616, 0.2656, 0.7569], ["Sc", 0.8989, 0.8989, 0.9113], ["O", 0.0215, 0.3077, 0.6277], ["O", 0.4325, 0.9546, 0.6307], ["O", 0.4711, 0.2691, 0.9552], ["O", 0.7949, 0.1033, 0.797], ["Sc", 0.7163, 0.0328, 0.8533], ["O", 0.6396, 0.1153, 0.9839], ["Sc", 0.3996, 0.364, 0.535], ["O", 0.0462, 0.0289, 0.7404], ["Sc", 0.5591, 0.8302, 0.6445], ["O", 0.359, 0.6295, 0.644], ["O", 0.5568, 0.7315, 0.9472], ["O", 0.608, 0.19, 0.8493], ["Sc", 0.201, 0.9902, 0.7742], ["O", 0.8758, 0.3928, 0.9931], ["O", 0.9606, 0.7523, 0.9484], ["Sc", 0.122, 0.5458, 0.9157], ["Sc", 0.8776, 0.3856, 0.522], ["O", 0.298, 0.9428, 0.5411], ["O", 0.249, 0.3617, 0.6434], ["O", 0.8267, 0.8571, 0.7588], ["Sc", 0.1014, 0.7235, 0.8445], ["O", 0.2157, 0.1007, 0.6575], ["O", 0.226, 0.0274, 0.9473], ["O", 0.4518, 0.3732, 0.8732], ["O", 0.0582, 0.3948, 0.7894], ["Sc", 0.4035, 0.8238, 0.513], ["Sc", 0.7593, 0.7412, 0.8118], ["Sc", 0.8594, 0.8777, 0.5361], ["O", 0.5827, 0.6568, 0.6179], ["O", 0.7217, 0.8836, 0.6718], ["Sc", 0.2057, 0.0093, 0.8824], ["O", 0.5653, 0.407, 0.6675], ["O", 0.2606, 0.4546, 0.9588], ["Sc", 0.186, 0.4991, 0.7582], ["O", 0.0811, 0.836, 0.7894], ["O", 0.521, 0.2406, 0.5458], ["O", 0.7693, 0.3125, 0.913], ["O", 0.7691, 0.7875, 0.491]]}, "definitions": "The barrier for holes is the channel's valence edge less the insulator's, and that for electrons is the insulator's conduction edge less the channel's. By our own rule, the glass's valence edge passes over one filled level for every 20 anions, which in oxides usually puts it 0.2 to 0.7 eV under the highest, and with nitrogen can put it further. Its conduction edge passes over up to as many empty levels that are spread over fewer than ten atoms.", "run_times": ["r²SCAN and HSE06 on the channel's crystal in our DFT code (8 atoms): 26 s on 16 vCPUs (Intel Xeon).", "melt, quench and vibrations of the glass with PET-MAD, 6 runs (104 atoms): 2,207 to 3,698 s each on 4 vCPUs (AMD EPYC).", "r²SCAN relaxation of the glass in our DFT code, 6 runs (104 atoms): 106 to 353 s each on 16 vCPUs (AMD EPYC, Intel Xeon).", "levels of the glass in our DFT code, once with HSE06 and twice with dielectric-dependent PBE0, 6 runs (104 atoms): 241 to 476 s each on 16 vCPUs (AMD EPYC, Intel Xeon).", "melt and quench of the insulator on the channel with PET-MAD, 10 runs (221 atoms): 1,011 to 1,446 s each on 16 vCPUs (AMD EPYC).", "r²SCAN relaxation of the stack in our DFT code, 10 runs (221 atoms): 116 to 209 s each on 16 vCPUs (Intel Xeon)."]}